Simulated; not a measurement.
{"formula": "Co2MnSn", "space_group": "Fm-3m", "property": "surface energy and work function", "of": {"face": "(1 0 0)", "termination": "half a plane of Co, with MnSn at 1.49 Å beneath it as cut"}, "method": {"name": "r²SCAN on a slab", "program": "dft", "known_error": "In our r²SCAN tests on four faces of Fe and Ni, work functions were 0.25 to 1.0 eV too low, and Fe's mean surface energy matched measurement; other magnets' are untested."}, "notes": ["The slab was started in the crystal's magnetic order, and no other was tried at the face.", "The surface stress is rough: in our test on one face of a metal, it went from 0.8 to 1.9 N/m with the mesh and the thickness.", "The moments are sizes, for each element's outermost atoms, however deep those lie. Each is within a sphere whose radius is about 0.4 of its atom's shortest bond, so a change in that bond at the face changes the value by that alone.", "The cut leaves half of one plane on each side, and a face that ends in a whole plane can have very different values.", "The cut breaks 22.6 Co–Co (2.98 Å), 22.6 Co–Mn (2.58 Å), 22.6 Co–Sn (2.58 Å) and 11.3 Mn–Sn (2.98 Å) bonds per nm², for the two new faces together.", "The slab is bare and stoichiometric. A learned potential (PET-OMat) chose its cut and starting positions, from which r²SCAN relaxed it. A reconstruction may have been missed, and no other thickness was tried.", "The values leave out spin–orbit coupling.", "The remaining notes are on the crystal's structure and ground state.", "A non-collinear magnetic order, of which none was calculated, may be lower.", "r²SCAN can give a metal moments that are too large, or that the real one lacks, and can choose the wrong order."], "structure": {"cell": {"a": 5.951}, "sites": [["Co", "8c", 0.25, 0.25, 0.25], ["Mn", "4a", 0, 0, 0], ["Sn", "4b", 0.5, 0.5, 0.5]], "relaxed_in": "r²SCAN", "starting_structure": "a measured one from the Crystallography Open Database", "slab": {"atoms": 32, "thickness_A": 11.9, "surface_cell": {"a": 4.21, "b": 8.42, "gamma": 90.0}}}, "values": {"surface_energy_J_per_m2": 2.02, "work_function_eV": 4.0, "tensile_surface_stress_averaged_over_directions_N_per_m": 1.2, "outer_atoms_move_out_from_slab_middle_A": {"Co": {"least": -0.04, "greatest": 0.07}}, "moment_within_spheres_of_topmost_atoms_μB": {"Co": 1.83, "Mn": {"least": 3.35, "greatest": 3.76}}, "their_moment_within_spheres_in_the_crystal_μB": {"Co": 1.06, "Mn": 3.4}}, "ground_state": {"method": "r²SCAN", "program": "dft", "energy_above_hull_meV_per_atom": 0, "magnetic_order": "ferromagnetic"}, "notes_on_the_results": {"notes": ["Another cut of this face gives 1.9 J/m², as the mean of its two sides."]}, "run_times": {"this_property": ["The learned potential PET-OMat, first guess at the structure, which DFT may not use (4 atoms): 10 s on 4 vCPUs (Intel Xeon).", "The learned potential PET-OMat, screening and relaxations of candidate slabs, 3 runs (at most 96 atoms): from 13 s (1 face) to 58 s (7 faces) on 16 vCPUs, summing to 1.7 min.", "r²SCAN relaxation in a fixed cell, 6 runs (spin-polarised, cell with vacuum): from 64 s (12 atoms, 81 k-points, 5 steps) to 17 min (32 atoms, 49 k-points, 6 steps) on 16 vCPUs, summing to 56 min.", "r²SCAN single point, 9 runs (spin-polarised): from 80 s (12 atoms, 169 k-points, cell with vacuum) to 9.2 min (32 atoms, 91 k-points, cell with vacuum) on 16 vCPUs, summing to 41 min.", "r²SCAN single point, 2 runs (4 atoms, spin-polarised): 2.6 min (3,211 k-points) and 5.8 min (4,030 k-points) on 4 vCPUs (AMD EPYC).", "Together these used 27 vCPU-hours.", "These runs were for 6 cuts of its faces together."]}}